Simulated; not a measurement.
{"formula": "AgAuO2", "space_group": "P2_1/c", "property": "effective masses", "method": {"name": "r²SCAN without spin–orbit coupling or phonons, as the bare bands' conductivity masses, averaged over each edge's carriers at 300 K", "program": "Our DFT code and BoltzTraP2 26.3.1", "known_error": "We have no test on the edges of a gap that may lie between d levels, whose masses depend strongly on the functional."}, "notes": ["A carrier's mass is the harmonic mean over directions.", "The distance to the next band is the least at one k-point, among the states within 0.1 eV of the edge.", "Spin–orbit coupling on its heavy atoms can change the masses markedly.", "Coordinates of k are in the reciprocal axes of the conventional cell.", "The remaining notes are on the crystal's structure and ground state.", "r²SCAN puts Cu's and Ag's filled d levels too high, so such a compound's gap is typically 0.8 to 1.5 eV too narrow, and can close."], "caution": "Some of these results are doubtful; see the notes after them.", "values": {"electron_mass_mₑ": 0.72, "electron_masses_by_direction_mₑ": {"at 9° from [10−1]": 0.36, "at 7° from [101]": 0.98, "along b": 2.7}, "electron_density_of_states_mass_mₑ": 1.7, "effective_density_of_conduction_states_at_300_K_per_cm3": 5.4e+19, "conduction_bottom_at": "near k = (0.34, 0.01, −0.35)", "distance_to_the_next_conduction_band_eV": 0.67, "hole_mass_mₑ": 1.2, "hole_masses_by_direction_mₑ": {"along b": 0.77, "at 14° from [101]": 0.98, "at 12° from [10−1]": 3.8}, "hole_density_of_states_mass_mₑ": 1.4, "effective_density_of_valence_states_at_300_K_per_cm3": 4e+19, "valence_top_at": "Γ", "distance_to_the_next_valence_band_eV": 0.43}, "structure": {"cell": {"a": 5.663, "b": 3.852, "c": 5.478, "beta": 104.6}, "sites": [["Ag", "2a", 0, 0, 0], ["Au", "2d", 0.5, 0, 0.5], ["O", "4e", 0.3021, 0.2062, 0.7202]], "relaxed_in": "r²SCAN", "starting_structure": "a calculated one from the Materials Project"}, "ground_state": {"method": "r²SCAN", "program": "our DFT code", "energy_above_hull_meV_per_atom": 0, "magnetic_order": "none"}, "notes_on_the_results": {"notes": ["The gap of these bands, 0.80 eV, is well under HSE06's with spin–orbit coupling, 1.86, so their edges may be other states than the real ones, or have other shapes.", "The remaining notes are on the crystal's structure and ground state.", "Only estimates put some other structures of this formula higher, so one may still be lower. They rest partly on a stored DFT result in VASP's r²SCAN, shifted by a fit to the scale of our DFT code's r²SCAN, and partly on a structure that a learned potential relaxed, and DFT didn't."]}, "run_times": {"this_property": ["Our DFT code, r²SCAN single point with band energies, 2 runs (8 atoms, 210 k-points): 9 s (bands at 1 k-point) and 18 s (bands at 125 k-points) on 4 vCPUs (AMD EPYC).", "Our DFT code, r²SCAN single point with band energies, 4 runs (8 atoms, 210 k-points): from 7 s (bands at 247 k-points) to 9 s (bands at 320 k-points) on 16 vCPUs (AMD EPYC), summing to 31 s.", "BoltzTraP2, band interpolation and Boltzmann transport (8 atoms, 4 bands, 619 irreducible k-points): 10 s on 4 vCPUs (AMD EPYC).", "Together these used 11 vCPU-minutes."]}}